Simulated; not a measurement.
{"formula": "BaCu4O4", "space_group": "P4/nbm", "property": "electric field gradients and quadrupole couplings", "method": {"name": "r²SCAN+U (U = 3 eV on Cu)", "program": "dft", "known_error": "In our tests on 74 crystals, none a known magnet or with a U, 83 quadrupole couplings lay typically 10% from the measured ones, but small ones can be far off, and in four salts with nearly degenerate d orbitals Fe's Mössbauer splittings were mostly 1.6 to 3 times too large."}, "notes": ["The gradients are for atoms at rest. Vzz is the tensor's principal value of largest size. A coupling is the size of eQVzz/h, for the isotope's tabulated quadrupole moment Q (Stone, IAEA, INDC(NDS)-0833, 2021). A site's number counts its element's sites in the structure's order.", "The gradients are those of the magnetic state, whose order, uneven filling of the orbitals or slight distortion can give a site a gradient or an asymmetry that the structure's symmetry forbids. Where it makes a site's atoms differ, the largest is given. An NQR line leaves out the hyperfine field of that order, which would split it.", "The remaining notes are on the crystal's structure and ground state.", "r²SCAN+U can choose the wrong magnetic order, or give one to a crystal that really has none."], "caution": "Some of these results are doubtful; see the notes after them.", "values": {"sites": {"Ba": {"Vzz_1e21_V_per_m2": -1.47, "asymmetry": 0.0, "isotope": "137Ba", "quadrupole_coupling_size_MHz": 8.41, "highest_NQR_line_MHz": 4.21}, "Cu1": {"Vzz_1e21_V_per_m2": -7.75, "asymmetry": 0.89, "Vzz_axis": "towards a neighbouring O", "isotope": "63Cu", "quadrupole_coupling_size_MHz": 41.3, "highest_NQR_line_MHz": 23.2}, "Cu2": {"Vzz_1e21_V_per_m2": -4.62, "asymmetry": 0.16, "Vzz_axis": "at right angles to c (towards a neighbouring O)", "isotope": "63Cu", "quadrupole_coupling_size_MHz": 24.6, "highest_NQR_line_MHz": 12.3}, "O": {"Vzz_1e21_V_per_m2": -8.69, "asymmetry": 0.24, "isotope": "17O", "quadrupole_coupling_size_MHz": 5.38, "highest_NQR_line_MHz": 1.6}}}, "structure": {"origin_choice": 2, "cell": {"a": 6.321, "c": 6.61}, "sites": [["Ba", "2a", 0.25, 0.25, 0], ["Cu", "4f", 0, 0, 0.5], ["Cu", "4h", 0.75, 0.25, 0.2833], ["O", "8m", 0.0486, 0.9514, 0.2355]], "relaxed_in": "r²SCAN+U (U = 3 eV on Cu)", "starting_structure": "a calculated one from the Materials Project"}, "ground_state": {"method": "r²SCAN+U", "program": "dft", "energy_above_hull_meV_per_atom": 107, "magnetic_order": "ferromagnetic", "kind_of_order_is_decided_in_this_method": false}, "notes_on_the_results": {"notes": ["By Löwdin's projections, Cu1's d orbitals hold 9.55 electrons, and dxy + dx²−y² − (dxz + dyz)/2 − dz² is +0.39, with z along the axis of Vzz; Cu2's d orbitals hold 9.51 electrons, and dxy + dx²−y² − (dxz + dyz)/2 − dz² is +0.39, with z along the axis of Vzz. These counts move charge from anions to cations, so they compare only between sites with like neighbours, and to about 0.03 electron. A positive imbalance makes Vzz more positive, but uneven p orbitals, which aren't counted, often outweigh it.", "At Ba and O, a coarser mesh of k-points may change the gradient by up to a quarter, or by 0.04 × 10²¹ V/m² where it is small.", "Where the asymmetry is near 1, Vzz's sign and axis say little.", "The remaining notes are on the crystal's structure and ground state.", "The magnetic order is undecided, since the lowest states are too close to rank with confidence.", "The electrons with a U may settle in several states, and this is the lowest that a search found in this cell.", "The crystal comes out as a metal with its U, which suits insulators: a U favours moments, and an order of charges or orbitals that would open a gap can be missed."]}, "run_times": {"this_property": ["r²SCAN+U single point with electric field gradients, 2 runs (18 atoms, spin-polarised): 36 s (320 k-points) and 70 s (686 k-points) on 16 vCPUs (AMD EPYC).", "r²SCAN+U single point (18 atoms, 392 k-points, spin-polarised): 55 s on 16 vCPUs (AMD EPYC).", "Together these used 43 vCPU-minutes."]}}